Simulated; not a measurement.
{"material": "amorphous SiO₂/largely crystalline HfO₂ with an oxide layer of 75% Ra and 25% Y", "family": "dipole layers between amorphous silica and largely crystalline hafnia", "design": {"dopant": "Ra", "codopant": "Y", "share": 25}, "added_cations_1e14_per_cm2": {"Ra": 5.44, "Y": 1.81}, "method": "Learned potentials made this structure. NEP89 quenched the two films, and PET-MAD relaxed them, and then, with every mass set to 25 u, melted the middle of the stack at 5000 K, held it at 3200 K for 4.5 ps, cooled it to 1400 K in 9 ps and then to 100 K, and relaxed it. r²SCAN at 500 eV (PAW, Γ point, dipole correction) then relaxed it for up to 12 steps, towards 0.12 eV/Å. Atoms tagged 0 stayed where the potentials put them, and those tagged 2 moved as one body. The undoped stacks' and crystalline oxides' values were calculated beforehand in the DFT code, with the same PAW files. A threshold shift is the vacuum step of a blank, which is the same stack with a layer of HfO₂, less this stack's.", "check_against_measurements": "This method missed its check: for six elements, differences between mean shifts were 0.32 V off, where 0.25 was allowed and predicting no change gives 0.44. That supports a large change's direction, and not its size. The other quantities are unchecked. No measured shift was compared for Ra. Measured with Y alone, in other stacks: −0.14 V for 0.1 nm of its oxide, and −0.22 V for 0.7 nm (Zheng et al., IEEE Transactions on Electron Devices, 2022).", "limits": "There is no silicon channel, gate metal or fixed charge, and the layer was put at the interface by hand. The potentials have no explicit long-range electrostatics. PET-MAD's energies favour large dipoles more than r²SCAN's do, so it probably exaggerates differences between layers. The slab's free faces can set its gap. The melt's height is fixed by an assumed volume for each oxide, which the added thickness mostly repeats.", "note": "This is one small glass. Its step scatters from glass to glass by 0.6 to 1.2 V, depending on the layer, so only the mean of many is a prediction. A state's shares are as the DFT code divides it among the atoms, and another division would give other shares.", "zero_of_the_shifts": "The blank only adds HfO₂ to HfO₂, which should shift nothing, yet its vacuum step lies 0.26 ± 0.05 V from that of the stack with no layer, for an unknown cause. So the zero of these shifts is unsure by about that much, and those from the blank were mostly more negative than the measured ones.", "threshold_shift_of_all_cells_V": {"mean": -0.952, "standard_error": 0.089, "cells": 128, "mean_from_the_stack_with_no_layer": -0.687}, "r2SCAN": {"vacuum_step_hafnia_less_silica_eV": -0.228, "slab_gap_eV": 3.95, "highest_filled_state_shares": {"O": 0.91, "Si": 0.0, "Hf": 0.03, "Ra": 0.06, "Y": 0.0}, "lowest_empty_state_shares": {"O": 0.67, "Si": 0.21, "Hf": 0.04, "Ra": 0.06, "Y": 0.01}, "threshold_shift_V": -1.626, "largest_force_left_eV_per_angstrom": 0.08, "dopants": {"Ra": {"effective_coordination_number": 6.52, "oxygen_bond_angstrom": 2.805, "share_of_its_oxygens_on_Si": 0.21, "share_of_its_oxygens_on_Hf": 0.82}, "Y": {"effective_coordination_number": 4.95, "oxygen_bond_angstrom": 2.246, "share_of_its_oxygens_on_Si": 0.5, "share_of_its_oxygens_on_Hf": 0.5}}, "Si_O_Si_bridges": 45, "oxygens_on_one_Si": 6, "O_O_bonds": 0}, "structure_from_the_learned_potentials": {"cell_angstrom": [10.5, 10.5, 30.0], "elements": "O O O O O O O O O O Si O O Si O Si O Si Si Si O O Si O Si Si O O O O O O O O O Si Si Si Si O O O O Si Si Si Si O O O O O O Si O Si Si Si O Si Si O O O Si O O O O O O O Hf O O Hf O O O Hf Hf O Hf O Hf Hf Hf Hf O Hf O O Hf O O O Hf Hf Hf O O O O O O O O O O O O Hf Hf O Hf Hf O O O Hf O O Hf O O O O O Hf O O O O O O Hf O O Hf O O O O Hf O O Ra Y O Ra Ra O O O O Ra O Ra Ra O Y", "tags": "00000010100110011001011100111000000101111111001101010010101110101011111111121122221111221121212211222221111222121122121111112121212212212211222211111111111111111", "positions_angstrom": [[5.554, 1.892, 6.328], [6.562, 4.452, 5.82], [10.26, 9.547, 7.765], [0.335, 1.472, 8.884], [4.855, 10.169, 7.692], [3.696, 0.195, 5.352], [8.368, 4.75, 11.985], [0.95, 10.071, 5.438], [1.181, 8.758, 12.348], [6.982, 8.707, 7.793], [5.445, 3.518, 6.622], [3.451, 4.942, 13.519], [4.962, 1.082, 11.39], [2.313, 3.588, 6.256], [0.058, 5.784, 8.031], [3.56, 7.057, 9.844], [0.807, 4.405, 14.094], [0.138, 5.9, 6.416], [1.889, 1.726, 8.488], [6.865, 5.465, 11.802], [4.656, 7.613, 8.598], [2.197, 6.314, 9.307], [1.933, 5.524, 13.869], [8.043, 3.707, 9.607], [2.177, 0.62, 5.812], [10.296, 10.442, 9.094], [5.705, 4.47, 12.373], [2.584, 0.383, 11.861], [9.334, 2.354, 11.414], [8.821, 9.131, 5.735], [3.919, 3.954, 6.164], [5.776, 3.847, 8.212], [0.394, 7.495, 6.067], [2.238, 0.575, 7.42], [6.264, 9.827, 5.552], [5.962, 10.313, 11.437], [7.304, 8.705, 6.18], [3.477, 1.619, 11.172], [0.61, 5.905, 9.538], [1.636, 6.254, 12.442], [9.028, 0.04, 10.061], [6.552, 5.703, 10.239], [3.171, 8.441, 10.657], [4.103, 4.64, 12.038], [7.601, 5.665, 6.262], [6.919, 4.729, 9.016], [8.905, 0.767, 11.541], [5.539, 9.218, 12.579], [7.612, 5.646, 7.884], [4.04, 5.886, 10.951], [9.173, 5.46, 5.816], [9.762, 0.145, 12.716], [2.057, 3.175, 7.803], [10.387, 9.056, 6.223], [1.043, 9.782, 9.93], [5.102, 0.3, 6.208], [6.281, 8.075, 13.524], [5.566, 8.991, 8.558], [0.046, 4.526, 10.304], [2.014, 9.502, 11.148], [9.152, 3.811, 10.778], [7.103, 7.134, 5.725], [7.54, 8.772, 14.24], [1.957, 2.213, 5.389], [0.435, 7.294, 12.147], [1.336, 4.87, 5.906], [5.927, 9.516, 10.04], [6.889, 6.836, 12.615], [3.455, 3.185, 11.648], [0.02, 7.053, 10.581], [2.967, 1.628, 9.664], [7.333, 0.539, 11.845], [7.898, 2.084, 16.828], [4.924, 1.894, 20.93], [8.075, 4.549, 20.623], [1.394, 7.23, 23.116], [2.298, 5.232, 17.637], [8.391, 7.122, 21.014], [8.394, 5.864, 24.592], [10.144, 4.565, 24.221], [4.897, 1.981, 23.119], [4.897, 5.861, 24.588], [9.858, 5.632, 20.547], [4.584, 7.365, 17.754], [4.921, 1.134, 17.674], [1.064, 6.662, 17.06], [6.642, 9.813, 24.218], [6.647, 4.568, 24.219], [1.192, 0.401, 16.045], [6.818, 2.926, 20.031], [6.643, 8.341, 22.826], [4.982, 7.296, 20.767], [1.393, 1.979, 23.12], [1.034, 6.979, 20.92], [1.393, 8.67, 24.641], [8.392, 0.612, 24.595], [8.511, 5.373, 17.522], [0.771, 8.73, 19.908], [10.142, 9.815, 24.219], [3.145, 3.09, 22.834], [10.144, 3.091, 22.833], [8.391, 8.67, 24.638], [4.898, 3.421, 24.645], [8.735, 3.334, 15.597], [6.734, 1.315, 18.688], [9.554, 9.22, 19.011], [10.063, 6.349, 18.655], [4.891, 0.612, 24.591], [10.144, 8.34, 22.829], [3.144, 8.342, 22.829], [8.687, 0.192, 16.231], [8.394, 7.229, 23.114], [3.886, 8.256, 19.292], [2.574, 9.378, 20.571], [4.893, 7.229, 23.114], [3.145, 4.565, 24.221], [3.344, 1.933, 18.587], [1.395, 5.86, 24.589], [1.624, 2.029, 21.01], [6.649, 6.059, 20.416], [0.013, 8.455, 16.296], [5.907, 2.355, 16.427], [10.378, 10.289, 17.365], [10.188, 5.427, 16.311], [8.395, 3.422, 24.645], [1.905, 8.103, 18.406], [10.142, 5.812, 22.633], [8.453, 1.84, 20.877], [8.394, 1.978, 23.121], [9.692, 1.755, 18.059], [1.394, 3.419, 24.648], [3.137, 0.563, 22.634], [7.247, 6.532, 18.583], [3.144, 5.814, 22.634], [10.14, 0.563, 22.636], [3.16, 0.818, 20.365], [4.894, 8.669, 24.642], [6.641, 0.563, 22.634], [10.316, 1.948, 19.997], [4.687, 10.075, 19.24], [1.391, 0.61, 24.593], [6.646, 5.813, 22.631], [6.647, 3.092, 22.831], [3.143, 9.816, 24.219], [2.086, 6.529, 15.149], [5.548, 4.465, 19.864], [6.814, 8.582, 16.773], [9.152, 5.151, 14.384], [7.623, 5.959, 15.86], [7.358, 9.787, 20.447], [4.908, 5.252, 16.158], [5.227, 7.558, 14.61], [4.715, 10.208, 16.421], [0.146, 3.898, 19.843], [0.995, 0.335, 19.22], [1.232, 2.979, 16.405], [9.836, 7.215, 13.314], [2.914, 4.517, 20.149], [3.052, 9.288, 14.816], [7.702, 3.656, 18.206], [9.576, 9.328, 14.363]]}, "structure_after_r2SCAN": {"cell_angstrom": [10.5, 10.5, 30.0], "elements": "O O O O O O O O O O Si O O Si O Si O Si Si Si O O Si O Si Si O O O O O O O O O Si Si Si Si O O O O Si Si Si Si O O O O O O Si O Si Si Si O Si Si O O O Si O O O O O O O Hf O O Hf O O O Hf Hf O Hf O Hf Hf Hf Hf O Hf O O Hf O O O Hf Hf Hf O O O O O O O O O O O O Hf Hf O Hf Hf O O O Hf O O Hf O O O O O Hf O O O O O O Hf O O Hf O O O O Hf O O Ra Y O Ra Ra O O O O Ra O Ra Ra O Y", "tags": "00000010100110011001011100111000000101111111001101010010101110101011111111121122221111221121212211222221111222121122121111112121212212212211222211111111111111111", "positions_angstrom": [[5.554, 1.892, 6.328], [6.562, 4.452, 5.82], [10.26, 9.547, 7.765], [0.335, 1.472, 8.884], [4.855, 10.169, 7.692], [3.696, 0.195, 5.352], [8.386, 4.774, 11.925], [0.95, 10.071, 5.438], [1.199, 8.765, 12.329], [6.982, 8.707, 7.793], [5.445, 3.518, 6.622], [3.515, 4.988, 13.448], [4.987, 1.109, 11.311], [2.313, 3.588, 6.256], [0.058, 5.784, 8.031], [3.561, 7.062, 9.834], [0.902, 4.428, 13.946], [0.138, 5.9, 6.416], [1.889, 1.726, 8.488], [6.889, 5.493, 11.766], [4.656, 7.613, 8.598], [2.202, 6.326, 9.278], [1.99, 5.572, 13.746], [8.052, 3.707, 9.572], [2.177, 0.62, 5.812], [10.296, 10.442, 9.094], [5.749, 4.458, 12.295], [2.613, 0.393, 11.836], [9.359, 2.37, 11.364], [8.821, 9.131, 5.735], [3.919, 3.954, 6.164], [5.776, 3.847, 8.212], [0.394, 7.495, 6.067], [2.238, 0.575, 7.42], [6.264, 9.827, 5.552], [5.987, 10.345, 11.411], [7.304, 8.705, 6.18], [3.495, 1.628, 11.146], [0.62, 5.925, 9.533], [1.683, 6.269, 12.297], [9.007, 0.052, 10.017], [6.569, 5.73, 10.202], [3.174, 8.455, 10.625], [4.148, 4.643, 11.988], [7.601, 5.665, 6.262], [6.919, 4.729, 9.016], [8.919, 0.79, 11.503], [5.554, 9.262, 12.54], [7.612, 5.646, 7.884], [4.067, 5.879, 10.892], [9.173, 5.46, 5.816], [9.803, 0.151, 12.631], [2.057, 3.175, 7.803], [10.387, 9.056, 6.223], [1.051, 9.793, 9.918], [5.102, 0.3, 6.208], [6.333, 8.118, 13.46], [5.566, 8.991, 8.558], [0.057, 4.544, 10.282], [2.025, 9.516, 11.139], [9.162, 3.826, 10.747], [7.103, 7.134, 5.725], [7.621, 8.81, 14.104], [1.957, 2.213, 5.389], [0.458, 7.301, 12.088], [1.336, 4.87, 5.906], [5.958, 9.535, 10.015], [6.884, 6.884, 12.512], [3.48, 3.192, 11.612], [0.015, 7.098, 10.518], [2.979, 1.633, 9.639], [7.346, 0.594, 11.804], [8.081, 2.067, 16.637], [5.226, 1.858, 20.767], [8.378, 4.548, 20.403], [1.718, 7.212, 22.946], [2.475, 5.263, 17.435], [8.703, 7.094, 20.866], [8.717, 5.846, 24.422], [10.468, 4.546, 24.05], [5.22, 1.962, 22.949], [5.22, 5.843, 24.418], [10.17, 5.604, 20.383], [4.71, 7.376, 17.679], [5.126, 1.159, 17.521], [1.196, 6.657, 16.938], [6.966, 9.795, 24.048], [6.97, 4.55, 24.049], [1.248, 0.398, 15.847], [7.102, 2.892, 19.852], [6.966, 8.323, 22.656], [5.276, 7.314, 20.641], [1.717, 1.961, 22.95], [1.351, 6.943, 20.745], [1.716, 8.652, 24.471], [8.716, 0.593, 24.425], [8.644, 5.418, 17.44], [0.936, 8.733, 19.79], [10.466, 9.797, 24.049], [3.469, 3.072, 22.664], [10.468, 3.073, 22.662], [8.715, 8.652, 24.468], [5.221, 3.403, 24.475], [8.962, 3.165, 15.319], [6.952, 1.293, 18.504], [9.717, 9.236, 18.912], [10.252, 6.377, 18.531], [5.214, 0.593, 24.421], [10.468, 8.322, 22.659], [3.468, 8.324, 22.659], [8.783, 0.141, 16.122], [8.717, 7.211, 22.943], [4.024, 8.218, 19.22], [2.723, 9.405, 20.463], [5.217, 7.211, 22.944], [3.469, 4.546, 24.051], [3.554, 1.946, 18.461], [1.718, 5.842, 24.419], [1.889, 1.989, 20.85], [6.92, 6.038, 20.286], [0.115, 8.435, 16.18], [6.09, 2.409, 16.279], [10.515, 10.282, 17.228], [10.307, 5.377, 16.226], [8.718, 3.404, 24.475], [2.051, 8.105, 18.275], [10.465, 5.794, 22.463], [8.737, 1.839, 20.706], [8.718, 1.96, 22.95], [9.888, 1.771, 17.884], [1.717, 3.4, 24.478], [3.46, 0.545, 22.464], [7.422, 6.617, 18.467], [3.468, 5.796, 22.464], [10.463, 0.544, 22.465], [3.436, 0.803, 20.217], [5.217, 8.651, 24.472], [6.965, 0.545, 22.464], [10.577, 1.933, 19.808], [4.844, 10.027, 19.066], [1.715, 0.592, 24.423], [6.969, 5.795, 22.461], [6.97, 3.074, 22.661], [3.466, 9.798, 24.049], [2.126, 6.609, 14.982], [5.837, 4.44, 19.771], [6.889, 8.574, 16.665], [9.264, 5.074, 14.316], [7.744, 5.87, 15.757], [7.468, 9.72, 20.238], [4.962, 5.304, 16.022], [5.303, 7.584, 14.544], [4.858, 10.293, 16.246], [0.449, 3.875, 19.663], [1.174, 0.308, 19.035], [1.343, 2.998, 16.25], [9.871, 7.179, 13.244], [3.2, 4.444, 19.99], [3.123, 9.304, 14.724], [7.92, 3.652, 18.015], [9.664, 9.328, 14.305]]}, "run_times": ["melt and quench of 2 cells with the learned potential PET-MAD, 64 runs (161 atoms): 4,298 to 8,013 s each on 4 vCPUs (AMD EPYC).", "r²SCAN relaxation, 128 runs (161 atoms): 317 to 2,439 s each on 16 vCPUs (AMD EPYC, Intel Xeon).", "HSE06 single point, 4 runs (161 atoms): 705 to 939 s each on 16 vCPUs (AMD EPYC, Intel Xeon)."]}